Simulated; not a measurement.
{"formula": "RbSi", "space_group": "P-43n", "property": "band gap", "method": {"name": "HSE06, without phonons or spin–orbit coupling, but for the values that name the coupling", "program": "dft", "known_error": "In our tests on 150 semiconductors to which it gave 1 to 4 eV, HSE06 missed the measured gap by 0.3 eV on average, and was up to about 1 eV too narrow in ionic ones."}, "values": {"band_gap_eV": 1.92, "gap_type": "direct", "valence_top_at": "X", "conduction_bottom_at": "X", "least_direct_gap_eV": 1.92, "band_gap_with_spin_orbit_eV": 1.92}, "structure": {"cell": {"a": 13.097}, "sites": [["Rb", "8e", 0.1668, 0.1668, 0.1668], ["Rb", "24i", 0.0648, 0.1407, 0.6637], ["Si", "8e", 0.4348, 0.4348, 0.4348], ["Si", "24i", 0.0602, 0.4295, 0.6856]], "relaxed_in": "r²SCAN", "starting_structure": "a measured one from the Crystallography Open Database"}, "ground_state": {"method": "r²SCAN", "program": "dft", "energy_above_hull_meV_per_atom": 0, "band_gap_eV": 1.7, "magnetic_order": "none"}, "notes_on_the_results": {"notes": ["The valence bands are as high at M, to within 0.01 eV.", "Spin–orbit coupling doesn't change the gap in r²SCAN on this structure, and so is taken not to change HSE06's."]}, "run_times": {"this_property": ["HSE06 single point with band energies (64 atoms, 4 k-points, bands at 1 k-point): 30 s on 32 vCPUs (AMD EPYC).", "r²SCAN+SOC single point with band energies (64 atoms, 4 k-points, with a search for the band edges over many further k-points): 11 min on 16 vCPUs (AMD EPYC).", "Together these used 3.1 vCPU-hours.", "Of these, the runs added for a study of the band edges with spin–orbit coupling (methods run: r²SCAN+SOC) used 2.9 vCPU-hours.", "A calculation may also rest on runs that weren't added for it."]}}